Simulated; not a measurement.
{"formula": "NpCl2F2", "space_group": "P-1", "property": "refractive index and optical absorption", "method": {"name": "r²SCAN+rVV10 by independent particles, moved to HSE06's gap, without excitons, local fields, phonons or spin–orbit coupling", "program": "dft", "known_error": "We have no test on magnets, and in our tests on 54 other crystals with direct gaps over 1.2 eV, it missed the refractive index measured below the gap by 3% on average."}, "notes": ["Spin–orbit coupling, which is left out, splits a partly filled f shell, and may change the gap and this spectrum markedly.", "The onsets share the error of HSE06's gap. We have no test on such magnets, and in our tests on four magnetic dioxides of actinides HSE06 missed the measured gap by 0.3 eV on average.", "The remaining notes are on the crystal's structure and ground state.", "A partly filled 5f shell has several states in r²SCAN, and a calculation can end in one that is up to 0.1 eV per atom above the lowest, with another gap and another ranking of the magnetic orders. An order of the 5f electrons can distort a crystal far more here than it really does: in our tests it strained a cubic one by 3.5%.", "The ground state's moments on neptunium are the spins alone, without the orbital moments that spin–orbit coupling brings. The real moments on neptunium, and their order, may be quite different, or they may vanish.", "r²SCAN puts the filled 5f levels of neptunium too high and the empty ones too low, so the real gap may be much wider than r²SCAN's, as it was by 1.5 to 2 eV in our tests of three dioxides.", "With spin–orbit coupling a gap in r²SCAN+rVV10 is usually too narrow, so it needn't be nearer the real one than the gap without.", "r²SCAN+rVV10 can choose the wrong magnetic order, or give one to a crystal that really has none."], "caution": "Some of these results are doubtful; see the notes after them.", "structure": {"cell": {"a": 6.192, "b": 6.228, "c": 6.298, "alpha": 108.99, "beta": 90.91, "gamma": 106.91}, "sites": [["Np", "2i", 0.2214, 0.2957, 0.0358], ["Cl", "2i", 0.0044, 0.6279, 0.2794], ["Cl", "2i", 0.4488, 0.1915, 0.297], ["F", "2i", 0.0834, 0.9126, 0.8252], ["F", "2i", 0.4921, 0.6696, 0.1692]], "relaxed_in": "r²SCAN+rVV10", "starting_structure": "a calculated one, made by putting other elements into a structure from the Materials Project or the Crystallography Open Database and relaxing it with the learned potential PET-OMat"}, "values": {"refractive_index_at_long_wavelengths": 1.78, "electronic_permittivity": 3.16, "refractive_index_at_589_nm": 1.81, "refractive_index_at_589_nm_by_polarisation": {"at 52° from b": 1.7, "at 46° from c": 1.71, "at 47° from c": 2.01}, "birefringence_at_long_wavelengths": 0.275, "birefringence_at_589_nm": 0.309, "abbe_number": 29, "onset_of_direct_absorption_at_1_per_μm_eV": 3.35, "onset_above_band_gap_eV": 0.05, "onset_of_direct_absorption_at_10_per_μm_eV": 4.68, "direct_absorption_at_589_nm_per_μm": 0, "efficiency_of_an_ideal_solar_cell_0.5_μm_thick_by_direct_absorption_percent": 1.3}, "ground_state": {"method": "r²SCAN+rVV10", "program": "dft", "energy_above_hull_meV_per_atom": 68, "magnetic_order": "antiferromagnetic"}, "notes_on_the_results": {"notes": ["Every transition is moved up by 1.83 eV, which makes the least direct gap 3.34 eV, as in HSE06. The band gap in HSE06 is 3.30 eV, and without phonons nothing is absorbed between the two.", "The transition across r²SCAN+rVV10's least direct gap, at Γ, is weak: its Kane energy 2|p|²/m is 0.01 eV, as a mean over polarisations. No transition at that point up to 3.0 eV higher has a mean Kane energy of 1 eV.", "Some polarisation reaches 1 per μm at 3.34 eV, and at 3.96 eV all of them do, a spread of 0.62 eV. The first polarisation lies at 37° from b and the last at 58° from c, 84° apart. In between, the strongest absorption falls back to 0.35 per μm, at 3.80 eV.", "Up to 10 eV, the mean ε₂, smoothed by 0.1 eV, has peaks of 1.8 at 5.4 eV, 2.6 at 6.5 eV, 2.4 at 7.3 eV and 2.9 at 9.1 eV.", "The shift exceeds the gap that it corrects, so the strength of the absorption near the edge is uncertain. Where that absorption is strong, the index is uncertain too, even at long wavelengths. In a magnet one shift for all transitions is crude, and those within an ion's own shell, which colour many such crystals, are missing. Local fields would lower the index and the absorption most for light polarised perpendicular to its layers. In our tests on four layered semiconductors, that index less the one within the layers was 0.2 to 0.6 too high, so a large birefringence may be half the real one, and a small one many times too small or of the wrong sign. With Np, spin–orbit coupling could lower the edge by anything from almost nothing to about 1.2 eV, and no value from this spectrum is corrected for that. If p, d or f levels of Np form a band edge, spin–orbit coupling mixes them, which can brighten a weak or forbidden transition, though not one that parity forbids, and can shrink the spread between polarisations. r²SCAN+rVV10 misplaces the f levels of Np, so the transitions from or to them are unreliable.", "The remaining notes are on the crystal's structure and ground state.", "The crystal's relaxation began in space group C2/m with 10 atoms in the primitive cell, and didn't keep that symmetry."]}, "run_times": {"this_property": ["HSE06 single point with band energies, 2 runs (10 atoms, 36 k-points, bands at 7 k-points, spin-polarised): 4.6 to 4.7 min each on 16 vCPUs.", "PBEsol+U single point, 3 runs (10 atoms, 18 k-points, spin-polarised): 20 s to 1.8 min each on 4 vCPUs (Intel Xeon), summing to 3.5 min.", "PBEsol+U search for the lowest filling of the orbitals (10 atoms, 18 k-points, spin-polarised, light settings): 2.6 min on 4 vCPUs (Intel Xeon).", "r²SCAN+rVV10 single point with independent-particle optics, 2 runs (10 atoms, 180 k-points, spin-polarised): 5.6 min (1 k-point for the optics, 42 empty bands) and 13 min (66 empty bands, k·p interpolation between the k-points) on 16 vCPUs (AMD EPYC).", "Together these used 8.0 vCPU-hours."]}}